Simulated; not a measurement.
{"formula": "Li3BiMnO6", "space_group": "C2", "property": "electric field gradients and quadrupole couplings", "method": {"name": "r²SCAN+U (U = 1.7 eV on Mn)", "program": "dft", "known_error": "In our tests on 74 crystals, none a known magnet or with a U, 83 quadrupole couplings lay typically 10% from the measured ones, but small ones can be far off, and in four salts with nearly degenerate d orbitals Fe's Mössbauer splittings were mostly 1.6 to 3 times too large."}, "notes": ["The gradients are for atoms at rest. Vzz is the tensor's principal value of largest size. A coupling is the size of eQVzz/h, for the isotope's tabulated quadrupole moment Q (Stone, IAEA, INDC(NDS)-0833, 2021, and for Bi arXiv:2503.19488). A site's number counts its element's sites in the structure's order. The gradients are calculated with harder PAW data than usual, which can change the gradients at elements other than Bi by about a tenth.", "Spin–orbit coupling is left out, which can move the gradients at and beside Bi. In our tests it moved some heavy elements' by next to nothing, and Bi's in Bi₂Se₃ by over half.", "The gradients are those of the magnetic state, whose order, uneven filling of the orbitals or slight distortion can give a site a gradient or an asymmetry that the structure's symmetry forbids. Where it makes a site's atoms differ, the largest is given. An NQR line leaves out the hyperfine field of that order, which would split it.", "The remaining notes are on the crystal's structure and ground state.", "In our tests on oxides, the gap in r²SCAN with a U missed measured ones by 0.5 eV on average, and was about as often too wide as too narrow.", "r²SCAN+U can choose the wrong magnetic order, or give one to a crystal that really has none."], "caution": "Some of these results are doubtful; see the notes after them.", "structure": {"cell": {"a": 5.106, "b": 9.308, "c": 5.124, "beta": 103.92}, "sites": [["Li", "2a", 0, 0, 0], ["Li", "2a", 0, 0.3381, 0], ["Li", "2b", 0, 0.2228, 0.5], ["Bi", "2b", 0, 0.5559, 0.5], ["Mn", "2b", 0, 0.8799, 0.5], ["O", "4c", 0.2096, 1.0223, 0.7232], ["O", "4c", 0.2149, 0.7307, 0.7056], ["O", "4c", 0.2549, 0.8929, 0.2777]], "relaxed_in": "r²SCAN+U (U = 1.7 eV on Mn)", "starting_structure": "a calculated one from the Open Quantum Materials Database"}, "values": {"sites": {"Li1": {"Vzz_1e21_V_per_m2": 0.147, "asymmetry": 0.26, "isotope": "7Li", "quadrupole_coupling_size_MHz": 0.142, "highest_NQR_line_MHz": 0.072}, "Li2": {"Vzz_1e21_V_per_m2": 0.098, "asymmetry": 0.71, "isotope": "7Li", "quadrupole_coupling_size_MHz": 0.095, "highest_NQR_line_MHz": 0.051}, "Li3": {"Vzz_1e21_V_per_m2": -0.148, "asymmetry": 0.15, "isotope": "7Li", "quadrupole_coupling_size_MHz": 0.143, "highest_NQR_line_MHz": 0.072}, "Bi": {"Vzz_1e21_V_per_m2": 16.9, "asymmetry": 0.18, "Vzz_axis": "at 57° to its shortest bond (to O)", "isotope": "209Bi", "quadrupole_coupling_size_MHz": 172, "highest_NQR_line_MHz": 28.6}, "Mn": {"Vzz_1e21_V_per_m2": 1.45, "asymmetry": 0.18, "isotope": "55Mn", "quadrupole_coupling_size_MHz": 11.6, "highest_NQR_line_MHz": 3.46}, "O1": {"Vzz_1e21_V_per_m2": -7.89, "asymmetry": 0.86, "isotope": "17O", "quadrupole_coupling_size_MHz": 4.88, "highest_NQR_line_MHz": 1.32}, "O2": {"Vzz_1e21_V_per_m2": -9.15, "asymmetry": 0.77, "isotope": "17O", "quadrupole_coupling_size_MHz": 5.66, "highest_NQR_line_MHz": 1.56}, "O3": {"Vzz_1e21_V_per_m2": -8.18, "asymmetry": 0.76, "isotope": "17O", "quadrupole_coupling_size_MHz": 5.06, "highest_NQR_line_MHz": 1.39}}}, "ground_state": {"method": "r²SCAN+U", "program": "dft", "energy_above_hull_meV_per_atom": 66, "magnetic_order": "antiferromagnetic"}, "notes_on_the_results": {"notes": ["By Löwdin's projections, Bi's p orbital along the axis of Vzz holds 0.55 electrons, and the two across it 0.58 each on average. These counts move charge from anions to cations, so they compare only between sites with like neighbours, and to about 0.03 electron. In our tests an imbalance of under 0.2 electron followed the gradient poorly.", "Where the asymmetry is near 1, Vzz's sign and axis say little."]}, "run_times": {"this_property": ["r²SCAN+U single point with electric field gradients (22 atoms, 160 k-points, spin-polarised, 800 eV cutoff): 76 s on 16 vCPUs (Intel Xeon).", "r²SCAN+U single point (22 atoms, 160 k-points, spin-polarised): 62 s on 16 vCPUs (Intel Xeon).", "Together these used 37 vCPU-minutes."]}}